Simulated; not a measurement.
{"formula": "Sn4As3", "space_group": "R-3m", "property": "relaxed structure and ground state", "method": {"name": "r²SCAN+D3", "program": "dft", "in_general": "The crystal is relaxed with density functional theory in a plane-wave PAW code, using r²SCAN+D3, with spin. That is r²SCAN, a meta-GGA functional, with the D3(BJ) correction for dispersion forces. DFT starts from a learned potential's guess (PET-MAD or PET-OMat) where that lies near the starting structure, and from the starting structure too where the guess goes far. A few collinear magnetic orders are tried wherever a moment survives, and the relaxation keeps the starting symmetry unless such an order lowers it. All this is at 0 K, for perfectly ordered crystals, without zero-point energy, spin–orbit coupling or a Hubbard U. D3 adds an attraction between pairs of atoms, whose strength goes by their elements and their numbers of neighbours. It is used with Becke–Johnson damping and without its three-body term. D4 has one, but its pair terms differ too, since they depend on charges and have other fitted numbers. In the binding between layers, chains or molecules, that difference outweighed the triples in about half of 38 crystals that we compared. For some elements the pairs' strength can change abruptly with the number of neighbours, which put steps of up to 75 meV per atom in the energies of their measured crystals as we scaled the cells. Such steps turned up with Cr, Mn, Fe, Co, Ni, Ge, Mo, Tc, Ru, Pd, In, Sn, W, Re, Tl and Pb, though seldom with some of them.", "caveats": ["Grey tin, the reference for Sn, really lies about 0.02 eV per atom below white tin, the metal (Mehl et al., arXiv:2010.07168), and r²SCAN makes that 0.13. So a metal's formation energy can be about 0.1 eV too high for each Sn atom, as our fit to measured intermetallics also finds, with a wide scatter. That changes its energy above competing phases only as far as elemental Sn is one of those competing phases."]}, "notes": ["Grey tin, the reference for Sn, really lies about 0.02 eV per atom below white tin, the metal (Mehl et al., arXiv:2010.07168), and r²SCAN makes that 0.13. So a metal's formation energy can be about 0.1 eV too high for each Sn atom, as our fit to measured intermetallics also finds, with a wide scatter. That changes its energy above competing phases only as far as elemental Sn is one of those competing phases.", "The dispersion term of r²SCAN+D3 can change abruptly with an atom's number of neighbours. As we scaled measured crystals' cells, this put steps of up to 6 meV per atom in the energies of some with Sn. We didn't check this crystal or its elements' references for such a step. One could make its cell and energy wrong."], "values": {"volume_Å3_per_atom": 24.82, "density_g_per_cm3": 6.69, "formation_energy_eV_per_atom": -0.08, "band_gap_eV": 0.0, "magnetic_order": "none"}, "structure": {"cell": {"a": 4.086, "c": 36.047}, "sites": [["Sn", "6c", 0, 0, 0.1357], ["Sn", "6c", 0, 0, 0.289], ["As", "3a", 0, 0, 0], ["As", "6c", 0, 0, 0.4297]], "relaxed_in": "r²SCAN+D3", "starting_structure": "a calculated one from the Materials Project", "before_relaxation": {"space_group": "R-3m", "cell": {"a": 4.113, "c": 36.492}, "sites": [["Sn", "6c", 0, 0, 0.1352], ["Sn", "6c", 0, 0, 0.2891], ["As", "3a", 0, 0, 0], ["As", "6c", 0, 0, 0.43]]}}, "measured": ["Measured at an unlisted temperature: a = 4.083 Å and c = 36.002 Å (Philosophical Magazine, Serie 7 20, 913, 1935; COD 1010003). Cells that old were often given in kX units, and so may be 0.2% too short. The relaxed volume is 0.3% larger. Only the cell is compared, since that entry's coordinates are uncertain."], "notes_on_the_results": {"notes": ["Relaxed Sn₄As₃: space group R-3m, 7 atoms in the primitive cell, 24.82 Å³ per atom, 6.69 g/cm³", "Neighbours: Sn1 has 3 As at 2.75 Å and 3 Sn at 3.25 Å. Sn2 has 6 As (3 at 2.85 and 3 at 3.01 Å) [SnAs₆ octahedron, angles 85 to 92°]. As1 has 6 Sn at 2.85 Å. As2 has 6 Sn (3 at 2.75 and 3 at 3.01 Å).", "Formation energy: −0.080 eV per atom, from grey Sn (space group Fd-3m) and grey As (space group R-3m).", "Magnetism: no moments survive from a start with parallel spins.", "Band gap (r²SCAN+D3): none, so it is a metal. The density of states at the Fermi level, averaged over about 0.1 eV, is 0.25 per eV per atom."]}, "run_times": {"this_calculation": ["The learned potential PET-MAD, first guess at the structure, which DFT may not use (7 atoms): 8 s on 4 vCPUs (AMD EPYC).", "r²SCAN+D3 single point, 3 runs (7 atoms): from 5 s (196 k-points, light settings) to 27 s (64 k-points, spin-polarised) on 4 vCPUs (Intel Xeon), summing to 39 s.", "r²SCAN+D3 relaxation (7 atoms, 256 k-points, 6 steps): 48 s on 4 vCPUs (Intel Xeon).", "r²SCAN+D3 relaxation (7 atoms, 675 k-points, 5 steps): 8 s on 16 vCPUs (AMD EPYC).", "r²SCAN+D3 single point with band energies (7 atoms, 338 k-points, bands at 140 k-points): 14 s on 4 vCPUs (Intel Xeon).", "s-dftd3, D3 dispersion energies at several volumes (7 atoms): 1 s on 4 vCPUs (AMD EPYC).", "Together these used 9.5 vCPU-minutes."]}}